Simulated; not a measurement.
{"title": "A matched pair for the selective deposition of Ru: Ru(EtCp)₂, with Si(nPr)(OMe)₃ as the inhibitor, on Co(0001) and on SiOCH", "precursor": "Ru(EtCp)₂ [bis(ethylcyclopentadienyl)ruthenium]", "inhibitor": "Si(nPr)(OMe)₃ [trimethoxy(propyl)silane]", "series": ["Selective deposition: Ru(EtCp)₂ [bis(ethylcyclopentadienyl)ruthenium], after Si(nPr)(OMe)₃ [trimethoxy(propyl)silane], on two surfaces. The first is each member in turn, and the second is methylated amorphous SiO₂ (a model of SiOCH), with 2.8 Si–CH₃ and 1.4 OH per nm²", "Selective deposition: Ru(EtCp)₂ [bis(ethylcyclopentadienyl)ruthenium], after each inhibitor, on two surfaces. The first is bare Co(0001), and the second is methylated amorphous SiO₂ (a model of SiOCH), with 2.8 Si–CH₃ and 1.4 OH per nm²"], "method": "Plane-wave PAW DFT, on periodic slabs. Learned potentials quenched any glass and proposed the poses and paths, and r²SCAN+rVV10 refined the lowest, so it gives the structures, bond lengths and charges. The other functionals' energies are single points on those structures, with hybrids only where the slab has a gap. A lower pose or path may exist, and only a few sorts of first reaction were searched. On a layer those were up to three sorts at what is left of the surface, and one attack on the inhibitor.", "known_errors": "Such calculations failed our test of whether they predict a measured selectivity. A kinetic rule, which we fixed beforehand, turned their energies into a call of growth on one surface, on the other, or with no selectivity. It was right for 22 of 50 published cases (44%), where always saying “no selectivity” is right for 25. Of the 25 selective cases it got 6 and had 3 backwards, and it called 9 of the other 25 selective. Where all the functionals agreed it was right for 19 of 38. On 24 further cases it got 11, as does that same guess. This tests the slabs, the energies and that rule together, and says nothing of any one energy's accuracy. The simpler comparisons of rates that are given here weren't tested themselves, and neither they nor the methods' agreement should be read as a forecast of whether or where a film grows. Each surface is one small, ideal patch, which is taken to stay as it is. A rate is that of the most reactive site that was found, however scarce, so a face with few such sites can seem as reactive as one with many. Steps, grain boundaries, dirt, later reactions, the precursor's decomposition in the gas and the growth of nuclei are left out, so a ratio of first steps' rates isn't a film's selectivity. This method's transition states missed our check against measurements: r²SCAN+rVV10 put 18 of 19, mostly of small molecules on silicon and metals, lower against the gas than experiments do, and was off by 0.38 eV on average (76% of their mean size, or 3.7 decades in a rate at 250 °C), and rev-vdW-DF2 by 0.30 eV (59%). A second check judged r²SCAN+rVV10's mean errors by pass marks that we fixed beforehand. Its measurements are mostly of small molecules, and its desorptions mostly of weakly bound ones, near 200 K. The 55 free-energy barriers to desorption from metals were 22% off, mostly too high, which passes, but is no better than guessing one value for all (rev-vdW-DF2 was 30% off, mostly too low, and misses). Without Au and Ag r²SCAN+rVV10's error is 32%, which would miss. The 31 on bare oxides and graphite were 18% off, which passes (rev-vdW-DF2 was 29% off, and misses). The 20 prefactors of desorption were 1.5 decades off, mostly too high, which only just passes, but is no better than guessing one value for all. The 16 free-energy barriers to a first reaction on metals were 26% off, mostly too low, which misses (rev-vdW-DF2 was 26% off, mostly too low, and misses). The 14 free-energy barriers to a layer's decomposition on metals were 51% off, mostly too high, which misses, and is no better than guessing one value for all (rev-vdW-DF2 was 50% off, and misses). The worst was four times too high, in a perfect layer that left its fragments no free site, and 3 more layers gave no value. The 10 chances that a precursor reacts at a collision were 4.2 decades off, too high in 8, which misses, and is no better than guessing one value for all (rev-vdW-DF2 was 4.0 decades off, too high in 8, and misses). About half of those references are our estimates from the dose that saturates a face, whereas the calculation is for its best site. The 12 chances that H₂ or CH₄ reacts at a collision with a metal were 1.6 decades off, too high in 12, which passes (rev-vdW-DF2 was 1.0 decades off, too high in 10, and passes). The 43 full layers' densities were 27% off, which misses. On metals the outcome was right for 42 of 43 molecules that react on heating, and 18 of 27 that leave whole, which misses. Another 5 of its slowest cases hadn't ended. No rate was checked for a precursor of Mo, Ru or Hf, on a native oxide, or for any precursor on a layer. The SiOCH slab may not be in its lowest form. ", "definitions": "Energies are electronic ones, in eV, with no zero-point term. A binding energy, a top and a reaction energy count from the surface and the molecule apart, and are negative where they lie lower. A reaction's top is its highest saddle, or what stands in for one, and its products may lie higher still. Its barrier is that top above the whole molecule's bound state, as it's given. No barrier was searched between that state and the gas or a path's start, so the desorption barrier is taken as the binding's size. A reaction's values are those of the site where its path was followed, and its product may lie lower at another. A table of the fastest reaction's rates takes each method's own fastest at each temperature. But on a layer each reaction's way in from the gas was followed too, and gives the top where it's the harder step. A star marks what is bound to the surface, and ·H a molecule or ligand that has taken up a hydrogen.", "rates": {"about": "Rates are by transition-state theory, from each named method's energies on r²SCAN+rVV10's structures, with a value for each temperature. The spread is the range of the methods' logarithms. rev-vdW-DF2 and optB88-vdW are close kin, so their agreement shows little. Gases are ideal, with their translation, rigid rotation, symmetry number and spin. Calculated vibrations are r²SCAN+rVV10's harmonic ones, of the whole molecule and of the surface's light atoms that it engages. A small imaginary one counts as real, and any under 50 cm⁻¹ is raised to that. Estimated vibrations come from a rule of ours, which turns a gas's rigid motions into soft vibrations and is fitted to calculated ones, so their prefactors are only typical ones. On 919 calculated states, most of them outside that fit, it misses the free energy's thermal part by 12% on average (about 13-fold in a rate at 280 °C), and by far more with bulky ligands, so it's shifted to match a like calculated state where there is one. For a bulky precursor that is bonded or reacting on an insulator's layer, that shift instead comes from fits of ours to how tightly its structure is held, made on about 4,000 calculated states. With each face left out in turn, they miss those states' thermal part by 5% on average (about threefold in a rate at 250 °C). They're less sure in the most crowded states, and at a top that is no saddle. On a conductor's layer the same fits are used, and are less sure, since they were made on insulators. They're corrected there by half of their mean miss on the clean face, for that precursor or else for others. Every site is taken to cover 0.2 nm², to match the calculated one, to ignore its neighbours and to trap each molecule that strikes it while it's empty. Desorption follows from that by detailed balance. “At once” marks a constant over kT/h, about 10¹³ s⁻¹, where this theory fails and no spread is given. A reaction's rate is how fast an unreacted site is converted for good, if that were its only reaction. A product can fall back until its by-product leaves, or until a further step uses it up, which is assumed to take a second. Only the time that a site spends unreacted is counted, so a rate can exceed that step's. An H atom that splits off an arriving molecule on a metal is assumed not to return. The rate includes the wait for a molecule, so it can't exceed the collisions, and methods that all reach that limit may still differ on the barrier. Tunnelling, other conformers and a weakly bound molecule's free gliding are left out, so the spread isn't the whole error. These are single steps on an ideal face, and not rates of growth.", "celsius": [150, 250, 350], "pressures_Pa": {"precursor": 10, "inhibitor": 100}}, "surfaces": {"Co(0001)": {"is": "bare Co(0001)", "work_function_eV": {"r²SCAN+rVV10": 5.11}}, "SiOCH": {"is": "methylated amorphous SiO₂ (a model of SiOCH), with 2.8 Si–CH₃ and 1.4 OH per nm²", "note": "This is one patch of 1.5 nm² of one glass, whose sites differ from each other and from other patches'. It has strained small rings, and hollows about 5 Å deep. Its methyls are all on top, where a real low-k film also has them inside, and often pores.", "slab's_band_edges_from_the_vacuum_eV": {"r²SCAN+rVV10": {"highest_filled": -7.73, "lowest_empty": -1.43}, "HSE06-D3(BJ)": {"highest_filled": -8.57, "lowest_empty": -1.24}}}}, "precursor_on_the_clean_surfaces": {"Co(0001)": {"cell": "0.84 nm², 64 atoms before the gas, 3×3 k-points and 510 eV", "doubts": ["Some of these results are doubtful; see the notes after them."], "whole_molecule": {"held_by": "2 bonds between its C and the face's Co", "shortest_distances_Å": {"its C to the face's Co": 2.28}, "its_most_stretched_bond": "C–H, by 4%", "bader_charge_of_the_bound_molecule_e": -0.12, "binding_energy_eV": {"r²SCAN+rVV10": -1.3, "rev-vdW-DF2": -1.02, "optB88-vdW": -1.13, "spread": "0.28 eV (22%)"}, "vibrations": "calculated", "desorption": {"log10_prefactor_per_second_at_250_C": 17.5, "log10_rate_constant_per_second": {"r²SCAN+rVV10": [2.3, 5.3, 7.2], "rev-vdW-DF2": [5.6, 7.9, 9.5], "optB88-vdW": [4.3, 6.9, 8.6], "spread": [3.3, 2.6, 2.3]}}}, "fastest_reaction_by_r²SCAN+rVV10_at_250_C": {"equation": "Ru(EtCp)₂ → Ru(EtCp)* + EtCp*", "doubts": ["Some of these results are doubtful; see the notes after them."], "sort": "scission of its Ru–EtCp bond", "lengths_at_its_top_Å": {"Ru–C, parting": 2.29}, "vibrations": "calculated", "log10_prefactor_per_second_at_250_C": 12.4, "notes_on_the_results": {"doubts": ["One of its bonds parts where no saddle was located, so its saddle is that of another stage.", "On its path the molecule comes near its periodic image, so the values include that contact.", "Its reaction energy is that of a lower form of the product, to which no way was calculated."]}}, "other_reactions": [{"equation": "Ru(EtCp)₂ → C₁₄H₁₇Ru* + H*, by C–H scission", "doubts": ["Some of these results are doubtful; see the notes after them."], "notes_on_the_results": {"doubts": ["Its saddle is very loose, or another motion's.", "On its path the molecule comes near its periodic image, so the values include that contact."]}}], "notes_on_the_results": {"doubts": ["The bound molecule comes within 2.6 Å of its periodic image, so its energy includes that contact.", "It isn't taken as the bound molecule, as a reaction's path opens such a bond on its way. That can be easy, and a molecule that settles in that pose is held more firmly, and may face higher barriers, than is given."]}}, "SiOCH": {"cell": "1.45 nm², 109 atoms before the gas, 1×1 k-points and 540 eV", "whole_molecule": {"held_by": "no bond or hydrogen bond, going by distances", "shortest_distances_Å": {"its C to the face's H": 2.1}, "bader_charge_of_the_bound_molecule_e": 0.03, "binding_energy_eV": {"r²SCAN+rVV10": -0.84, "rev-vdW-DF2": -0.77, "optB88-vdW": -1.1, "HSE06-D3(BJ)": -0.97, "ωB97M-V": -0.9, "spread": "0.33 eV (39%)"}, "vibrations": "calculated", "desorption": {"log10_prefactor_per_second_at_250_C": 17.3, "log10_rate_constant_per_second": {"r²SCAN+rVV10": [8.6, 10.3, 11.4], "rev-vdW-DF2": [9.3, 10.9, 11.9], "optB88-vdW": [5.5, 7.8, 9.3], "HSE06-D3(BJ)": [7.0, 9.0, 10.3], "ωB97M-V": [7.8, 9.6, 10.8], "spread": [3.8, 3.1, 2.6]}}}, "fastest_reaction_by_r²SCAN+rVV10_at_250_C": {"equation": "O–H* + Ru(EtCp)₂ → O–Ru(EtCp)* + EtCpH", "doubts": ["Some of these results are doubtful; see the notes after them."], "sort": "exchange of its EtCp with the face's O–H", "lengths_at_its_top_Å": {"O–H, parting": 1.24, "H–C, forming": 1.35, "Ru–O, forming": 2.17}, "reaction_energy_with_the_by_product_in_the_gas_eV": {"r²SCAN+rVV10": 1.98, "rev-vdW-DF2": 1.89, "optB88-vdW": 1.57, "HSE06-D3(BJ)": 1.96, "ωB97M-V": 2.02, "spread": "0.45 eV (23%)"}, "desorption_barrier_of_the_by_product_eV": {"r²SCAN+rVV10": 1.73, "rev-vdW-DF2": 1.62, "optB88-vdW": 1.71, "HSE06-D3(BJ)": 1.57, "ωB97M-V": 1.57, "spread": "0.16 eV (9%)"}, "vibrations": "calculated", "log10_prefactor_per_second_at_250_C": 12.2, "notes_on_the_results": {"doubts": ["A stretch of its way has no located saddle, and a higher one may lie there."]}}}}, "inhibitor_on_the_clean_surfaces": {"Co(0001)": {"cell": "1.47 nm², 112 atoms before the gas, 3×3 k-points and 540 eV", "whole_molecule": {"held_by": "2 bonds between its O and the face's Co", "shortest_distances_Å": {"its O to the face's Co": 2.17}, "bader_charge_of_the_bound_molecule_e": -0.06, "binding_energy_eV": {"r²SCAN+rVV10": -1.5, "rev-vdW-DF2": -1.16, "optB88-vdW": -1.34, "spread": "0.34 eV (23%)"}, "vibrations": "calculated", "desorption": {"log10_prefactor_per_second_at_250_C": 19.9, "log10_rate_constant_per_second": {"r²SCAN+rVV10": [2.9, 6.2, 8.4], "rev-vdW-DF2": [6.9, 9.4], "optB88-vdW": [4.9, 7.8, 9.7]}}}, "fastest_reaction_by_r²SCAN+rVV10_at_250_C": {"equation": "Si(nPr)(OMe)₃ → C₆H₁₅O₃Si* + H*, by C–H scission", "doubts": ["Some of these results are doubtful; see the notes after them."], "sort": "scission of one of its C–H bonds", "lengths_at_its_top_Å": {"C–H, parting": 1.62}, "bader_charge_of_the_gas's_atoms_at_its_end_e": -0.79, "reaction_energy_eV": {"r²SCAN+rVV10": -1.45, "rev-vdW-DF2": -1.09, "optB88-vdW": -1.12, "spread": "0.36 eV (25%)"}, "vibrations": "calculated", "log10_prefactor_per_second_at_250_C": 12.6, "notes_on_the_results": {"doubts": ["By r²SCAN+rVV10 at 250 °C its H could return within a second, so its rate holds only if that H is carried off.", "Its reaction energy is that of a lower form of the product, to which no way was calculated."]}}, "other_reactions": [{"equation": "Si(nPr)(OMe)₃ → Si(nPr)(OMe)₂* + OMe*", "doubts": ["Some of these results are doubtful; see the notes after them."], "r²SCAN+rVV10": {"reaction_energy_eV": -1.76}, "notes_on_the_results": {"doubts": ["At 250 °C its product mostly falls back.", "Another proposed path, which might be lower, came to nothing in DFT.", "A stretch of its way has no located saddle, and a higher one may lie there.", "Its reaction energy is that of a lower form of the product, to which no way was calculated."]}}]}, "SiOCH": {"cell": "1.45 nm², 109 atoms before the gas, 1×1 k-points and 540 eV", "whole_molecule": {"held_by": "1 hydrogen bond between its O and the face's H", "shortest_distances_Å": {"its O to the face's H": 1.65}, "bader_charge_of_the_bound_molecule_e": 0.04, "binding_energy_eV": {"r²SCAN+rVV10": -1.0, "rev-vdW-DF2": -0.93, "optB88-vdW": -1.26, "HSE06-D3(BJ)": -1.11, "ωB97M-V": -1.05, "spread": "0.33 eV (33%)"}, "vibrations": "calculated", "desorption": {"log10_prefactor_per_second_at_250_C": 19.6, "log10_rate_constant_per_second": {"r²SCAN+rVV10": [9.0, 11.0, 12.4], "rev-vdW-DF2": [9.8, 11.7, 12.9], "optB88-vdW": [5.8, 8.5, 10.3], "HSE06-D3(BJ)": [7.6, 9.9, 11.5], "ωB97M-V": [8.3, 10.5, 12.0], "spread": [4.0, 3.2, 2.6]}}}, "fastest_reaction_by_r²SCAN+rVV10_at_250_C": {"equation": "O–H* + Si(nPr)(OMe)₃ → O–Si(nPr)(OMe)₂* + MeOH", "doubts": ["Some of these results are doubtful; see the notes after them."], "sort": "exchange of its OMe with the face's O–H", "lengths_at_its_top_Å": {"O–H, parting": 1.46, "Si–O, parting": 1.82, "H–O, forming": 1.04, "Si–O, forming": 2.11}, "reaction_energy_with_the_by_product_in_the_gas_eV": {"r²SCAN+rVV10": -0.67, "rev-vdW-DF2": -0.62, "optB88-vdW": -0.88, "HSE06-D3(BJ)": -0.86, "ωB97M-V": -0.77, "spread": "0.26 eV (39%)"}, "desorption_barrier_of_the_by_product_eV": {"r²SCAN+rVV10": 0.34, "rev-vdW-DF2": 0.3, "optB88-vdW": 0.4, "HSE06-D3(BJ)": 0.33, "ωB97M-V": 0.34, "spread": "0.10 eV (29%)"}, "vibrations": "calculated", "log10_prefactor_per_second_at_250_C": 10.7, "notes_on_the_results": {"doubts": ["One of its bonds parts where no saddle was located, so its saddle is that of another stage."]}}}}, "inhibitor_layers": {"Co(0001)": {"molecules_in_the_cell": 2, "molecules_per_nm2": 1.4, "height_Å": 5.5, "bonds_to_the_face": {"Si–Co": {"for_each_molecule": 2.0, "mean_Å": 2.49}, "C–Co": {"for_each_molecule": 4.0, "mean_Å": 2.08}, "O–Co": {"for_each_molecule": 1.0, "mean_Å": 2.17}}, "share_of_the_face_hidden_from_above": 0.7, "widest_opening_from_above_Å": 3.4, "widest_opening_with_one_missing_Å": 6.9}, "SiOCH": {"form": "a layer of SiC₅H₁₃O₂ from Si(nPr)(OMe)₃, held by Si–O bonds, in place of some of the face's H (Si(nPr)(OMe)₃ + H* → SiC₅H₁₃O₂* + CH₄O)", "doubts": ["Some of these results are doubtful; see the notes after them."], "molecules_in_the_cell": 1, "molecules_per_nm2": 0.7, "height_Å": 3.7, "bonds_to_the_face": {"Si–O": {"for_each_molecule": 1.0, "mean_Å": 1.63}}, "share_of_the_face_hidden_from_above": 0.32, "widest_opening_from_above_Å": 8.2, "face's_protons_left_in_the_cell": {"O–H": 1}, "notes_on_the_results": {"doubts": ["By r²SCAN+rVV10 this form wouldn't be taken up in 100 s at 100 Pa and then stay for a second, between 100 and 300 °C, so the layer may not form.", "The layer that we call full hides 32% of the face, not counting the face's own groups, and has an opening 8.2 Å wide. Molecules in another form might fill that."]}}}, "precursor_on_a_full_layer": {"Co(0001)": {"cell": "1.47 nm², with 162 atoms in the slab and its layer, 2×2 k-points and a cutoff of 540 eV", "doubts": ["Some of these results are doubtful; see the notes after them."], "not_searched": ["The products of an attack at the O that anchors the inhibitor, with a ligand going to the face's Co didn't keep their bonds as DFT relaxed them."], "whole_molecule": {"held_by": "no bond or hydrogen bond, going by distances", "shortest_distances_Å": {"its C to the face's Co": 2.84}, "height_of_its_Ru_above_the_undisturbed_layer's_highest_heavy_atom_Å": -0.1, "bader_charge_of_the_bound_molecule_e": -0.03, "binding_energy_eV": {"r²SCAN+rVV10": -1.1, "rev-vdW-DF2": -0.84, "optB88-vdW": -1.2, "spread": "0.36 eV (33%)"}, "vibrations": "estimated", "desorption": {"log10_prefactor_per_second_at_250_C": 18.2, "log10_rate_constant_per_second": {"r²SCAN+rVV10": [6.4, 8.7, 10.2], "rev-vdW-DF2": [9.5, 11.2, 12.3], "optB88-vdW": [5.3, 7.8, 9.4], "spread": [4.2, 3.4, 2.9]}}}, "fastest_reaction_by_r²SCAN+rVV10_at_250_C": {"equation": "Ru(EtCp)₂ → C₁₄H₁₇Ru* + H*, by C–H scission", "doubts": ["Some of these results are doubtful; see the notes after them."], "sort": "scission of one of its C–H bonds", "lengths_at_its_top_Å": {"C–H, parting": 1.56}, "reaction_energy_eV": {"r²SCAN+rVV10": -0.87, "rev-vdW-DF2": -0.45, "optB88-vdW": -0.86, "spread": "0.42 eV (48%)"}, "vibrations": "estimated", "log10_prefactor_per_second_at_250_C": 13.4, "notes_on_the_results": {"doubts": ["By r²SCAN+rVV10 at 250 °C its H could return within a second, so its rate holds only if that H is carried off.", "Its saddle wasn't followed down to the reactants and the products.", "The search moved inhibitors by up to 2.1 Å across the face, and the energies include that. No barrier to those moves was calculated, so the layer may block more than this shows."]}}, "notes_on_the_results": {"doubts": ["The search took the layer to a lower form. Relaxed alone in r²SCAN+rVV10, it lies 0.20 eV lower for the bound precursor, and that energy counts from it. No barrier to the layer's change was calculated."]}}, "SiOCH": "It wasn't calculated, since this layer isn't shown to stay at any of these temperatures, by any of the methods."}, "precursor_on_a_layer_with_one_molecule_missing": {"Co(0001)": {"cell": "1.47 nm², with 137 atoms in the slab and its layer, 2×2 k-points and a cutoff of 540 eV", "not_searched": ["The products of an attack at the O that anchors the inhibitor, with a ligand going to the face's Co didn't keep their bonds as DFT relaxed them."], "whole_molecule": {"held_by": "bonding of its Ru to the face's Co and bonding of its C to the face's Co", "shortest_distances_Å": {"its C to the face's Co": 2.01, "its Ru to the face's Co": 2.47}, "height_of_its_Ru_above_the_undisturbed_layer's_highest_heavy_atom_Å": -1.7, "bader_charge_of_the_bound_molecule_e": -0.62, "binding_energy_eV": {"r²SCAN+rVV10": -1.23, "rev-vdW-DF2": -1.05, "optB88-vdW": -1.15, "spread": "0.18 eV (15%)"}, "vibrations": "estimated", "desorption": {"log10_prefactor_per_second_at_250_C": 18.3, "log10_rate_constant_per_second": {"r²SCAN+rVV10": [4.3, 7.0, 8.8], "rev-vdW-DF2": [6.4, 8.7, 10.2], "optB88-vdW": [5.2, 7.7, 9.4], "spread": [2.1, 1.7, 1.4]}}}}, "SiOCH": "It wasn't calculated, since this layer isn't shown to stay at any of these temperatures, by any of the methods."}, "comparison": {"about": "These are calculated steps on ideal slabs, and no forecast of whether or where a film grows, even where the methods agree. A rule that we built on such steps called 22 of 50 published cases of selective deposition rightly (44%), where always saying “no selectivity” gets 25. What follows comes from the same states as the rates above. The precursor's uptake is how often an empty site gains it for at least a second. Where the bound molecule stays that long, every collision is assumed to count, less any that a calculated saddle before that state turns back. Otherwise it's the collisions times the chance of its likeliest reaction that leaves its central atom there. It has a range where a product can fall back or carry that atom off, or where the whole molecule, if it ignored its neighbours, would fill most sites but leaves within a second, as the further step that uses that state up takes a second or no time. Where r²SCAN+rVV10 has a by-product leave within that second, its calculated exit is the further step, and gives no range. By our own criterion the inhibitor stays where a lone molecule takes the layer's form within 100 s at 100 Pa, and then can't return to the gas within a second. A form that loses an H to a metal, or an acidic one to a bare metallic nitride's N or a metal's adsorbed O (whose hop to the metal is assumed), stays instead unless it's over 0.2 eV uphill in free energy, with that H adsorbed or gone as H₂ at 0.1 Pa, and always where we lack the H's energy. The layer is then taken to be complete, unless heat removes one of its molecules, or takes one over the top of a scission on a metal (other than a β hydrogen's), within a second, which may only thin it, and the precursor then has no rate. Nor has it where a form that wouldn't last crosses such a top, or loses one of two fragments other than H, sooner than it returns to the gas. Otherwise, where no form stays the surface is taken to be clean, though a few molecules may still break there, and where only another form does, whose layer wasn't calculated, the precursor has no rate. A layer is full by our own cut-off on what a further molecule gains, and a missing molecule's site is as it was before the inhibitor came. Further bonds, cross-links and reactions of a molecule's leftover ligands are left out, and only a few sorts of loss were searched. A form that has given off a by-product is assumed not to return, though on a hydroxylated oxide it might, by taking a neighbouring OH's proton.", "the_inhibitor's_fate": {"Co(0001)": {"note": "These leave out its decomposition, which has no calculated rate.", "r²SCAN+rVV10": ["stays unless it decomposes", "stays unless it decomposes", "stays only if its by-product can't return"], "rev-vdW-DF2": ["stays unless it decomposes", "has no known fate (its layer's energies and a lone molecule's disagree)", "has no known fate (its layer's energies and a lone molecule's disagree)"], "optB88-vdW": ["stays unless it decomposes", "stays only if its by-product can't return", "doesn't stay"]}, "SiOCH": {"r²SCAN+rVV10": ["reacts too slowly to stay", "reacts too slowly to stay", "reacts too slowly to stay"], "rev-vdW-DF2": ["reacts too slowly to stay", "reacts too slowly to stay", "reacts too slowly to stay"], "optB88-vdW": ["reacts too slowly to stay", "reacts too slowly to stay", "reacts too slowly to stay"], "HSE06-D3(BJ)": ["reacts too slowly to stay", "reacts too slowly to stay", "reacts too slowly to stay"], "ωB97M-V": ["reacts too slowly to stay", "reacts too slowly to stay", "reacts too slowly to stay"]}}, "log10_of_the_precursor's_uptake_on_Co(0001)_over_that_on_SiOCH": {"without the inhibitor": {"r²SCAN+rVV10": ["18.8 to 22.8", 18.6, 15.3], "rev-vdW-DF2": ["18.7 to 21.6"], "optB88-vdW": ["14.3 to 18.0", 14.1]}}, "at_250_C": {"the inhibitor": "By r²SCAN+rVV10, on Co(0001) the inhibitor stays unless it decomposes, and on SiOCH it reacts too slowly to stay. On Co(0001) the layer's form lasts only if the H that it loses is carried off. On Co(0001) 2 of the layer's 2 molecules broke further as it was packed. On Co(0001) each of its molecules keeps a reactive group on its Si, whose further reactions are left out. On Co(0001) no rate is given for the layer's loss by heat or H₂. By rev-vdW-DF2, on Co(0001) it has no known fate (its layer's energies and a lone molecule's disagree).", "without the inhibitor": "By r²SCAN+rVV10, on Co(0001) the precursor is taken up by reacting (Ru(EtCp)₂ → Ru(EtCp)* + EtCp*), at about 10^4 s⁻¹. On Co(0001) part of that reaction's way has no calculated top, so the rate may be too high. On SiOCH the precursor is taken up by reacting (O–H* + Ru(EtCp)₂ → O–Ru(EtCp)* + EtCpH), at under 10^-10 s⁻¹. On SiOCH part of that reaction's way has no calculated top, so the rate may be too high. Its calculated uptake is at least tenfold faster on Co(0001) by all 3 methods."}}, "run_times": {"about": "Measured hours of all the calculations that this pair draws on, most of which other records share. A card is a GPU.", "programs": ["dft", "dft", "PET-MAD-S 1.6.0", "PET-OMat-S 1.0.0", "simple-dftd3 1.7"], "r²SCAN+rVV10": {"core_hours": 4952.27, "card_hours": 1.53}, "rev-vdW-DF2": {"core_hours": 201.83}, "optB88-vdW": {"core_hours": 175.3}, "HSE06-D3(BJ)": {"core_hours": 1.28, "card_hours": 0.07}, "ωB97M-V": {"core_hours": 0.4, "card_hours": 0.17}, "searches, and other runs": {"core_hours": 708.12, "card_hours": 0.21}}}